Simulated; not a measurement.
{"material": "amorphous SiO₂/largely crystalline HfO₂ with an oxide layer of 75% Zr and 25% Y", "family": "dipole layers between amorphous silica and largely crystalline hafnia", "design": {"dopant": "Y", "codopant": "Zr", "share": 75}, "added_cations_1e14_per_cm2": {"Y": 1.81, "Zr": 5.44}, "method": "Learned potentials made this structure. NEP89 quenched the two films, and PET-MAD relaxed them, and then, with every mass set to 25 u, melted the middle of the stack at 5000 K, held it at 3200 K for 4.5 ps, cooled it to 1400 K in 9 ps and then to 100 K, and relaxed it. r²SCAN at 500 eV (PAW, Γ point, dipole correction) then relaxed it for up to 12 steps, towards 0.12 eV/Å. Atoms tagged 0 stayed where the potentials put them, and those tagged 2 moved as one body. The undoped stacks' and crystalline oxides' values were calculated beforehand in the DFT code, with the same PAW files. A threshold shift is the vacuum step of a blank, which is the same stack with a layer of HfO₂, less this stack's.", "check_against_measurements": "This method missed its check: for six elements, differences between mean shifts were 0.32 V off, where 0.25 was allowed and predicting no change gives 0.44. That supports a large change's direction, and not its size. The other quantities are unchecked. Measured with Y alone, in other stacks: −0.14 V for 0.1 nm of its oxide, and −0.22 V for 0.7 nm (Zheng et al., IEEE Transactions on Electron Devices, 2022). No measured shift was compared for Zr.", "limits": "There is no silicon channel, gate metal or fixed charge, and the layer was put at the interface by hand. The potentials have no explicit long-range electrostatics. PET-MAD's energies favour large dipoles more than r²SCAN's do, so it probably exaggerates differences between layers. The slab's free faces can set its gap. The melt's height is fixed by an assumed volume for each oxide, which the added thickness mostly repeats.", "note": "This is one small glass. Its step scatters from glass to glass by 0.6 to 1.2 V, depending on the layer, so only the mean of many is a prediction. A state's shares are as the DFT code divides it among the atoms, and another division would give other shares.", "zero_of_the_shifts": "The blank only adds HfO₂ to HfO₂, which should shift nothing, yet its vacuum step lies 0.26 ± 0.05 V from that of the stack with no layer, for an unknown cause. So the zero of these shifts is unsure by about that much, and those from the blank were mostly more negative than the measured ones. This layer's mean shift is negative from the blank and positive from the stack with no layer, so the calculation doesn't show which way it moves a threshold.", "threshold_shift_of_all_cells_V": {"mean": -0.12, "standard_error": 0.061, "cells": 127, "mean_from_the_stack_with_no_layer": 0.141}, "r2SCAN": {"vacuum_step_hafnia_less_silica_eV": -1.867, "slab_gap_eV": 4.306, "highest_filled_state_shares": {"O": 0.94, "Si": 0.0, "Hf": 0.03, "Y": 0.0, "Zr": 0.02}, "lowest_empty_state_shares": {"O": 0.4, "Si": 0.0, "Hf": 0.59, "Y": 0.0, "Zr": 0.01}, "threshold_shift_V": 0.042, "largest_force_left_eV_per_angstrom": 0.104, "dopants": {"Y": {"effective_coordination_number": 4.19, "oxygen_bond_angstrom": 2.207, "share_of_its_oxygens_on_Si": 0.6, "share_of_its_oxygens_on_Hf": 0.3}, "Zr": {"effective_coordination_number": 5.15, "oxygen_bond_angstrom": 2.067, "share_of_its_oxygens_on_Si": 0.27, "share_of_its_oxygens_on_Hf": 0.69}}, "Si_O_Si_bridges": 42, "oxygens_on_one_Si": 12, "O_O_bonds": 0}, "structure_from_the_learned_potentials": {"cell_angstrom": [10.5, 10.5, 29.0], "elements": "O Si O O O O O O Si Si O O O Si O O O Si O O Si O O O Si Si O Si Si Si Si O O O O O O Si Si O Si O Si O O O O O Si Si O O O Si O O O Si O O Si O Si O O Si Si O O O O O Hf O O O Hf O O O O O O O O O Hf O Hf O O O O O O O Hf O O O O O Hf O Hf O O O Hf O Hf Hf Hf O O O Hf O Hf Hf O O O Hf Hf O Hf O Hf O O Hf O O O Hf O Hf Hf Hf O Hf O O O O O O Y O O O Zr Zr O Y O O O Zr O O O Zr Zr O Zr", "tags": "11000011000111110101000110110001100010001001010111000100100101010110100021211122221122221212212211122111121222221212111121122122212211111212211111111111111111111111111", "positions_angstrom": [[8.924, 3.345, 11.686], [0.78, 1.153, 9.292], [7.84, 9.416, 5.678], [8.157, 5.403, 7.467], [1.144, 0.239, 5.924], [3.814, 4.537, 5.665], [7.325, 8.944, 10.08], [6.547, 0.919, 9.795], [5.002, 1.686, 6.2], [2.759, 5.348, 6.627], [5.724, 2.92, 5.454], [3.764, 4.467, 12.1], [4.809, 9.405, 10.303], [4.742, 9.063, 11.91], [4.307, 6.028, 14.227], [5.148, 8.788, 15.17], [7.448, 3.324, 8.975], [0.741, 3.836, 13.938], [1.737, 1.59, 8.046], [2.315, 0.561, 13.132], [8.158, 5.497, 5.839], [0.932, 2.723, 5.726], [3.029, 6.828, 6.046], [9.354, 5.307, 9.65], [9.681, 6.614, 10.615], [9.995, 9.21, 8.73], [9.943, 8.134, 9.974], [10.319, 2.618, 11.56], [6.322, 9.556, 6.244], [4.019, 7.942, 6.662], [8.679, 4.283, 8.517], [5.147, 5.639, 10.072], [0.352, 6.338, 11.675], [1.177, 5.092, 6.526], [6.14, 9.698, 7.861], [0.122, 8.522, 5.681], [0.591, 9.157, 12.573], [4.744, 5.787, 8.524], [5.435, 4.437, 5.908], [9.903, 0.354, 8.779], [5.083, 4.374, 11.139], [5.652, 0.36, 5.583], [0.051, 3.935, 6.304], [6.325, 4.395, 12.159], [9.838, 3.474, 7.699], [5.108, 3.075, 10.153], [8.956, 8.503, 7.717], [1.482, 0.275, 10.502], [1.156, 0.073, 12.122], [6.144, 2.344, 9.134], [4.578, 7.365, 8.098], [5.369, 8.294, 5.83], [9.338, 4.465, 5.35], [7.506, 8.274, 11.534], [8.583, 6.984, 5.439], [2.973, 9.179, 6.571], [0.266, 2.493, 10.028], [1.333, 9.26, 6.528], [5.412, 1.902, 7.745], [0.954, 3.368, 12.408], [9.041, 8.372, 6.095], [5.99, 7.928, 12.162], [1.845, 1.586, 6.427], [8.269, 6.859, 11.473], [5.596, 4.886, 7.471], [3.609, 4.691, 13.724], [6.152, 9.879, 9.466], [3.397, 1.702, 6.017], [3.432, 8.505, 12.715], [3.217, 5.222, 8.21], [0.969, 8.95, 8.085], [6.674, 5.241, 5.21], [6.442, 7.85, 23.364], [4.727, 8.89, 17.809], [10.398, 6.111, 23.737], [9.086, 6.286, 20.181], [8.758, 0.226, 13.763], [9.081, 2.459, 20.012], [2.34, 9.608, 23.784], [5.145, 9.599, 23.734], [2.659, 4.352, 21.96], [10.439, 4.363, 21.774], [6.424, 9.281, 19.959], [6.589, 3.121, 16.454], [2.341, 6.102, 23.778], [7.915, 0.853, 21.973], [6.441, 0.851, 23.36], [7.587, 9.604, 23.79], [7.91, 7.996, 19.356], [10.446, 0.854, 21.777], [3.97, 6.088, 20.153], [10.391, 2.615, 23.728], [2.664, 0.852, 21.969], [9.702, 7.531, 18.072], [5.196, 7.844, 21.776], [7.917, 7.857, 21.98], [6.151, 9.868, 16.576], [7.004, 3.79, 19.234], [4.232, 3.947, 17.996], [5.188, 4.349, 21.768], [2.335, 2.607, 23.779], [9.719, 1.632, 17.545], [10.298, 0.834, 19.412], [0.39, 9.903, 17.645], [10.0, 4.437, 19.522], [10.447, 7.868, 21.784], [7.741, 9.079, 17.705], [7.911, 4.358, 21.967], [3.779, 6.102, 22.251], [7.582, 2.604, 23.779], [9.029, 6.107, 22.264], [1.191, 4.356, 23.357], [0.811, 1.096, 16.219], [5.194, 0.846, 21.773], [9.382, 9.516, 20.079], [5.144, 6.095, 23.729], [0.514, 7.511, 19.599], [4.136, 0.98, 18.176], [4.734, 7.892, 19.614], [7.872, 2.672, 17.87], [5.14, 2.602, 23.726], [3.921, 9.74, 20.166], [6.756, 0.985, 18.197], [1.197, 7.857, 23.367], [1.192, 0.856, 23.362], [1.025, 5.683, 19.415], [3.78, 9.603, 22.256], [7.587, 6.1, 23.788], [9.024, 2.608, 22.254], [1.801, 0.692, 19.257], [10.397, 9.615, 23.748], [3.775, 2.603, 22.25], [4.304, 2.631, 20.183], [7.872, 7.334, 15.893], [9.189, 4.49, 17.584], [9.388, 8.826, 16.409], [9.827, 4.636, 14.172], [6.437, 4.352, 23.356], [5.437, 0.586, 19.702], [9.033, 9.608, 22.268], [2.665, 7.855, 21.972], [5.283, 4.57, 19.62], [2.32, 8.101, 18.963], [0.925, 3.017, 19.383], [10.243, 10.298, 15.063], [7.436, 5.216, 14.68], [4.116, 3.411, 14.569], [10.393, 7.28, 15.288], [6.148, 7.03, 14.353], [8.138, 9.294, 12.588], [0.617, 2.556, 14.888], [7.793, 9.961, 15.37], [3.811, 10.213, 14.268], [4.665, 2.687, 16.305], [7.866, 1.952, 13.902], [1.266, 7.307, 13.288], [1.978, 4.93, 14.088], [5.14, 10.381, 12.756], [2.456, 10.2, 15.997], [2.731, 2.569, 18.782], [6.337, 6.652, 19.214], [2.415, 2.301, 16.832], [10.257, 1.079, 12.264], [7.844, 3.802, 13.289], [9.051, 5.766, 15.844], [5.039, 0.826, 15.581], [2.738, 9.82, 18.018]]}, "structure_after_r2SCAN": {"cell_angstrom": [10.5, 10.5, 29.0], "elements": "O Si O O O O O O Si Si O O O Si O O O Si O O Si O O O Si Si O Si Si Si Si O O O O O O Si Si O Si O Si O O O O O Si Si O O O Si O O O Si O O Si O Si O O Si Si O O O O O Hf O O O Hf O O O O O O O O O Hf O Hf O O O O O O O Hf O O O O O Hf O Hf O O O Hf O Hf Hf Hf O O O Hf O Hf Hf O O O Hf Hf O Hf O Hf O O Hf O O O Hf O Hf Hf Hf O Hf O O O O O O Y O O O Zr Zr O Y O O O Zr O O O Zr Zr O Zr", "tags": "11000011000111110101000110110001100010001001010111000100100101010110100021211122221122221212212211122111121222221212111121122122212211111212211111111111111111111111111", "positions_angstrom": [[8.938, 3.476, 11.623], [0.76, 1.188, 9.262], [7.84, 9.416, 5.678], [8.157, 5.403, 7.467], [1.144, 0.239, 5.924], [3.814, 4.537, 5.665], [7.33, 8.96, 10.024], [6.562, 0.939, 9.796], [5.002, 1.686, 6.2], [2.759, 5.348, 6.627], [5.724, 2.92, 5.454], [3.744, 4.575, 12.014], [4.789, 9.438, 10.212], [4.751, 9.149, 11.818], [4.322, 6.193, 14.109], [5.214, 8.994, 15.023], [7.448, 3.324, 8.975], [0.762, 4.052, 13.756], [1.737, 1.59, 8.046], [2.36, 0.739, 13.042], [8.158, 5.497, 5.839], [0.932, 2.723, 5.726], [3.029, 6.828, 6.046], [9.366, 5.327, 9.631], [9.677, 6.633, 10.595], [9.995, 9.21, 8.73], [9.929, 8.161, 9.978], [10.339, 2.775, 11.461], [6.322, 9.556, 6.244], [4.019, 7.942, 6.662], [8.679, 4.283, 8.517], [5.191, 5.667, 10.053], [0.37, 6.412, 11.637], [1.177, 5.092, 6.526], [6.14, 9.698, 7.861], [0.122, 8.522, 5.681], [0.593, 9.33, 12.516], [4.744, 5.787, 8.524], [5.435, 4.437, 5.908], [9.903, 0.354, 8.779], [5.081, 4.407, 11.101], [5.652, 0.36, 5.583], [0.051, 3.935, 6.304], [6.299, 4.42, 12.14], [9.838, 3.474, 7.699], [5.093, 3.096, 10.133], [8.956, 8.503, 7.717], [1.525, 0.359, 10.451], [1.201, 0.224, 12.058], [6.138, 2.355, 9.13], [4.578, 7.365, 8.098], [5.369, 8.294, 5.83], [9.338, 4.465, 5.35], [7.518, 8.301, 11.474], [8.583, 6.984, 5.439], [2.973, 9.179, 6.571], [0.244, 2.554, 9.938], [1.333, 9.26, 6.528], [5.412, 1.902, 7.745], [0.988, 3.576, 12.233], [9.041, 8.372, 6.095], [5.986, 8.011, 12.092], [1.845, 1.586, 6.427], [8.255, 6.868, 11.441], [5.596, 4.886, 7.471], [3.63, 4.849, 13.627], [6.16, 9.909, 9.441], [3.397, 1.702, 6.017], [3.434, 8.652, 12.633], [3.217, 5.222, 8.21], [0.969, 8.95, 8.085], [6.674, 5.241, 5.21], [6.519, 8.168, 23.128], [4.788, 9.216, 17.609], [10.476, 6.429, 23.502], [9.15, 6.589, 19.959], [8.825, 0.346, 13.559], [9.122, 2.765, 19.781], [2.417, 9.925, 23.549], [5.222, 9.917, 23.498], [2.736, 4.67, 21.725], [10.516, 4.681, 21.538], [6.489, 9.594, 19.737], [6.693, 3.384, 16.214], [2.418, 6.42, 23.543], [7.992, 1.171, 21.737], [6.518, 1.168, 23.125], [7.664, 9.922, 23.555], [7.977, 8.294, 19.161], [10.523, 1.172, 21.541], [4.039, 6.394, 19.923], [10.468, 2.933, 23.492], [2.742, 1.17, 21.734], [9.776, 7.811, 17.882], [5.273, 8.162, 21.54], [7.994, 8.175, 21.744], [6.256, 10.099, 16.375], [7.036, 4.074, 18.994], [4.296, 4.237, 17.763], [5.265, 4.667, 21.532], [2.412, 2.924, 23.544], [9.778, 1.885, 17.33], [10.387, 1.145, 19.202], [0.491, 10.177, 17.485], [10.079, 4.745, 19.312], [10.524, 8.186, 21.549], [7.842, 9.38, 17.524], [7.988, 4.676, 21.732], [3.856, 6.419, 22.015], [7.659, 2.922, 23.543], [9.106, 6.425, 22.028], [1.268, 4.674, 23.122], [0.876, 1.339, 16.011], [5.271, 1.164, 21.537], [9.462, 9.822, 19.866], [5.221, 6.413, 23.494], [0.594, 7.828, 19.379], [4.201, 1.324, 17.941], [4.808, 8.196, 19.384], [7.956, 2.958, 17.659], [5.217, 2.92, 23.491], [3.988, 10.063, 19.927], [6.804, 1.274, 17.953], [1.274, 8.175, 23.132], [1.269, 1.174, 23.126], [1.092, 5.998, 19.176], [3.858, 9.921, 22.02], [7.664, 6.418, 23.553], [9.102, 2.925, 22.018], [1.884, 1.011, 19.079], [10.474, 9.933, 23.512], [3.852, 2.921, 22.014], [4.36, 2.944, 19.952], [7.918, 7.549, 15.797], [9.257, 4.739, 17.389], [9.464, 9.064, 16.229], [9.86, 4.838, 14.025], [6.514, 4.669, 23.12], [5.5, 0.9, 19.47], [9.11, 9.925, 22.032], [2.743, 8.173, 21.737], [5.331, 4.87, 19.381], [2.411, 8.39, 18.76], [0.965, 3.3, 19.181], [10.296, 10.525, 14.907], [7.502, 5.438, 14.544], [4.136, 3.561, 14.452], [10.437, 7.52, 15.117], [6.171, 7.184, 14.278], [8.178, 9.33, 12.494], [0.648, 2.758, 14.677], [7.864, 10.11, 15.157], [3.9, 10.426, 14.136], [4.774, 2.884, 16.174], [7.936, 2.059, 13.779], [1.319, 7.471, 13.173], [2.005, 5.111, 13.974], [5.184, 10.5, 12.594], [2.537, 10.468, 15.827], [2.774, 2.889, 18.556], [6.4, 6.961, 18.964], [2.437, 2.578, 16.637], [10.319, 1.247, 12.182], [7.863, 3.925, 13.23], [9.11, 6.004, 15.673], [5.15, 1.04, 15.388], [2.796, 10.123, 17.845]]}, "run_times": ["melt and quench of 2 cells with the learned potential PET-MAD, 64 runs (167 atoms): 2,131 to 6,857 s each on 4 vCPUs (AMD EPYC, Intel Xeon).", "r²SCAN relaxation, 127 runs (167 atoms): 118 to 1,053 s each on 16 vCPUs (AMD EPYC, Intel Xeon).", "HSE06 single point, 4 runs (167 atoms): 379 to 1,100 s each on 16 vCPUs (AMD EPYC)."]}